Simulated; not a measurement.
{"formula": "NiPdO3", "space_group": "Imm2", "property": "plasma frequency and Fermi velocity", "method": {"name": "r²SCAN+U (U = 2.4 eV on Ni)", "program": "The DFT code and BoltzTraP2 26.3.1", "known_error": "In our tests on 28 metals, its plasma frequencies missed the measured ones by 13% in the median and were mostly too high, most of all in the magnets Fe and FeSn, at 1.7 and 2.6 times the measured."}, "notes": ["BoltzTraP2 interpolated the bands from 4057 irreducible k-points. The sums over the Fermi surface are at 300 K, without spin–orbit coupling. The plasma frequency is Drude's, unscreened. All electrons are taken to have one mean free path λ, which isn't calculated. Correlations that make electrons heavier are left out.", "These figures depend on the U, and this method can leave a real Mott insulator metallic.", "These are the figures of the magnetic order that is given, and can change much with that order.", "The remaining notes are on the crystal's structure and ground state.", "r²SCAN+U can choose the wrong magnetic order, or give one to a crystal that really has none."], "caution": "Some of these results are doubtful; see the notes after them.", "values": {"plasma_frequency_eV": 0.66, "rms_fermi_velocity_1e5_m_per_s": 2.09, "resistivity_times_mean_free_path_1e-16_ohm_m2": 262, "lowest_plasma_frequency_eV": 0.31, "highest_plasma_frequency_eV": 1.05, "resistivity_times_mean_free_path_along_best_axis_1e-16_ohm_m2": 112, "resistivity_times_mean_free_path_along_worst_axis_1e-16_ohm_m2": 826}, "structure": {"cell": {"a": 2.988, "b": 3.971, "c": 9.248}, "sites": [["Ni", "2a", 0, 0, 0], ["Pd", "2a", 0, 0, 0.309], ["O", "2b", 0, 0.5, 0.3548], ["O", "2b", 0, 0.5, 0.6619], ["O", "2b", 0, 0.5, 0.9554]], "relaxed_in": "r²SCAN+U (U = 2.4 eV on Ni)", "starting_structure": "a calculated one from the Alexandria database"}, "ground_state": {"method": "r²SCAN+U", "program": "dft", "energy_above_hull_meV_per_atom": 123, "magnetic_order": "antiferromagnetic"}, "notes_on_the_results": {"notes": ["The plasma frequency is 1.05 eV along b, 0.32 along c and 0.31 along a, with a root mean square of 0.66. On their own k-mesh, these sums have 0.042 states per eV and atom at the Fermi level.", "The resistivity times λ is 112 × 10⁻¹⁶ Ω m² along b, 751 along c and 826 along a, with a harmonic mean of 262.", "In this method it has few carriers, whose number rests on a slight overlap of the bands, so these figures are only rough.", "The remaining notes are on the crystal's structure and ground state.", "The crystal lies 123 meV per atom above another structure of this formula, one built by analogy with a form of NiVO₃, in space group R-3.", "The crystal comes out as a metal with its U, which suits insulators: a U favours moments, and an order of charges or orbitals that would open a gap can be missed."]}, "run_times": {"this_property": ["r²SCAN+U single point with band energies, 12 runs (10 atoms, 1,000 k-points, spin-polarised): from 31 s (bands at 214 k-points) to 79 s (bands at 811 k-points) on 16 vCPUs, summing to 9.8 min.", "BoltzTraP2, band interpolation and Boltzmann transport, 3 runs (10 atoms, 4 bands): from 4 s (214 irreducible k-points) to 10 s (1,381 irreducible k-points) on 4 vCPUs (AMD EPYC), summing to 19 s.", "BoltzTraP2, band interpolation and Boltzmann transport (10 atoms, 4 bands, 4,057 irreducible k-points): 35 s on 32 vCPUs (AMD EPYC).", "Together these used 2.9 vCPU-hours."]}}